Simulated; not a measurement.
{"molecule": "ZrEtCl2", "what": "How dichloro(ethyl)zirconium ionises, takes up an electron and breaks into ions, in the gas", "formula": "C2H5Cl2Zr", "ligands": {"Et": "ethyl"}, "about": "Each species is calculated as one molecule in vacuum, in its lowest form found. Molecules are chosen to fill series, and some have never been made.", "note": "ZrEtCl2 has 1 further Zr–C contact at a bonding distance (2.58 Å) and 1 further Zr–H contact at a bonding distance (2.15 Å).", "series": ["The ions of MEtCl2, in the gas", "The ions of ZrCl2X, in the gas", "The ions of ZrEtClₙ, in the gas", "Ions by the loss of Et from MEtCl2, in the gas", "Ions by the loss of X from ZrCl2X, in the gas", "Ions by the loss of Et from ZrEtClₙ, in the gas", "Ions by the loss of Cl from MEtCl2, in the gas", "Ions by the loss of Cl from ZrCl2X, in the gas", "Ions by the loss of Cl from ZrEtClₙ, in the gas"], "method": {"program": "PySCF 2.15.1, with density fitting. Our own code converges most of its orbitals, by direct minimisation, moves the atoms, and does some of its sums in a faster order.", "structures": "Relaxed in ωB97X-D3(BJ) and def2-TZVP (def2-SVP on C and H past 12 atoms), with core potentials beyond Kr, and with diffuse s and p functions for an anion. Differences of its forces gave the harmonic vibrations. Hirshfeld's charges and spins rest on spherical, spin-restricted Hartree–Fock atoms in their ground configurations, with fractional fillings.", "search": "A neutral's shapes, conformers and spins were searched with the learned potential OrbMol-v2, and then with DFT. Each ion was relaxed in its likely spins, first in def2-SVP, from the neutral's structure, from forms that the potential proposed and, with up to 8 atoms, from stretched and bent ones. It's the lowest form that any start reached, even if its bonds changed. Other isomers weren't searched for, and may lie lower.", "energies": "Differences of single points on those structures, with all electrons and scalar relativity (X2C), in x2c-TZVPPall with diffuse s, p and d functions (on H, x2c-TZVPall with a diffuse s). Each electronic state is the lowest found in ωB97X-D3(BJ), and the other methods start from it. Open shells are unrestricted, and so is a singlet where that was found to lower it. The main method is ωB97M-V, whose VV10 term is added after convergence, and B2GP-PLYP is a double hybrid. Each species has the spin that is lowest in ωB97M-V, unless all three other functionals put another lower. PBE0, and r²SCAN more so, tend to spread a hole or an extra electron too widely, which makes such ions too stable. An anion counts only if it holds its electron, in ωB97M-V and at its own structure, since the energy of one that doesn't depends on the basis.", "CCSD(T)": "On BHandHLYP's determinant of the same state, in x2c-QZVPPall with diffuse s to f functions (on H, x2c-TZVPPall with diffuse s and p). The empty orbitals are cut to the natural ones with fillings over about 10⁻⁴, and MP2 adds the rest. The valence is correlated, with the outer core of groups 1 to 12 and the filled d shell of groups 13 and 14. It isn't extrapolated to a complete basis.", "shared_terms": "Every method's value includes the same spin–orbit shift, from two-component X2C with Boettger's screening, in a split-valence basis, with 30% exact and 70% non-collinear Slater exchange, whose spin part is scaled where a transition metal's spin would otherwise change. In tests that scaling itself lowered a state by up to 0.14 eV (2% of an ionisation energy), and which states had it isn't recorded. The shift can also miss much of a degenerate level's lowering, which matters most in small radicals of heavy metals. Adiabatic values and thresholds are for 0 K, with the same unscaled zero-point energies. Vertical ones have none. An affinity is positive where the anion lies below the neutral.", "neutrals_whose_search_was_refined_in_PBE0-D3(BJ)_in_dft": ["ZrEtCl2", "ZrCl2", "C2H5"]}, "checks_against_measurements": ["On 24 measured vertical ionisation energies of transition metals' compounds (d⁰ and d¹⁰ halides and oxides, metallocenes and two carbonyls), ωB97M-V is off by a mean of 0.22 eV (2.3%), which passes the limit of 5% that was set beforehand, as do its trends. It had no case like this one, so this counts as unchecked.", "On 23 measured adiabatic ionisation energies of transition metals' compounds (small oxides, carbonyls, Cp compounds and three monofluorides), ωB97M-V is off by a mean of 0.22 eV (2.9%), which passes the limit of 5% that was set beforehand, as do its trends. It had no case like this one, so this counts as unchecked.", "On 36 measured adiabatic electron affinities of transition metals' compounds (mostly oxides and carbonyls, with only two halides), ωB97M-V is off by a mean of 0.20 eV (9.8%), which passes the limit of 12% that was set beforehand, as do its trends. It had no case like this one, so this counts as unchecked.", "On 14 measured vertical detachment energies (two thirds of them of metal halides' closed-shell anions), ωB97M-V is off by a mean of 0.13 eV (2.7%), but that is too few to judge. It gave no value for 1 more. Its mean signed error is -2.0%, and its largest is 0.22 eV. Its differences between related molecules are 17% off, and 5 of the 5 that are clearly not zero have the right sign. The other methods' mean errors are PBE0-D3(BJ) 11.1% on 14, r²SCAN-D4 15.0% on 14, B2GP-PLYP-D3(BJ) 5.4% on 14, CCSD(T) 1.2% on 14.", "On 16 measured thresholds of dissociative ionisation (of halomethanes, three hydrides and three carbonyls), ωB97M-V is off by a mean of 0.25 eV (2.1%), which passes the limit of 3% that was set beforehand, as do its trends. It had no case like this one, so this counts as unchecked.", "Vertical affinities and the other thresholds have no check of their own."], "check_of_the_search": "120 of these molecules, of up to 25 atoms, were drawn at random and calculated again from other starts, with twice the search. Of 63 main-group ones, 59 kept their ionisation energies and adiabatic affinity within 0.05 eV (about 0.5% of an ionisation energy), and in 1 a value changed by over 0.2 eV or only one search found the ion. Of 57 with a transition metal, 54 kept their ionisation energies and adiabatic affinity within 0.05 eV (about 0.5% of an ionisation energy), and in none a value changed by over 0.2 eV or only one search found the ion.", "check_in_a_second_code": "Psi4 1.11 repeated ωB97M-V's single points for 56 small molecules drawn at random, from its own first guess and with no search for the electronic state. Of 99 adiabatic ionisation energies and affinities, 88 agree within 0.02 eV (about 0.2% of an ionisation energy, or 1% of an affinity), and 9 differ by over 0.1 eV. In 8 of those Psi4's total energies are the higher, as they would be if it stopped in a higher state. The median difference is 0.3 meV. ", "doubts": ["Some of these results are doubtful; see the notes after them."], "ionisation": {"vertical_ionisation_energy": {"eV": {"ωB97M-V": 6.9, "PBE0-D3(BJ)": 6.9, "r²SCAN-D4": 6.87, "B2GP-PLYP-D3(BJ)": 6.85, "CCSD(T)": 6.91}, "agreement": "They agree on its sign, and span 0.06 eV (1% of ωB97M-V's).", "of_which_eV": {"spin–orbit": 0.0}}, "adiabatic_ionisation_energy": {"eV": {"ωB97M-V": 6.78, "PBE0-D3(BJ)": 6.76, "r²SCAN-D4": 6.76, "B2GP-PLYP-D3(BJ)": 6.74, "CCSD(T)": 6.8}, "agreement": "They agree on its sign, and span 0.06 eV (1% of ωB97M-V's).", "of_which_eV": {"zero-point": 0.02, "spin–orbit": 0.0}}, "the_ion's_relaxation_from_the_neutral's_structure_in_ωB97M-V_eV": -0.14, "the_orbital_that_is_emptied_in_ωB97M-V": {"percent_on": {"Zr 4d": 72, "Zr 5s": 18, "beyond the free atoms' filled and partly filled shells": 4}, "rms_radius_Å": 1.6, "without_that_electron_it_is_a": "singlet"}}, "attachment": {"vertical_electron_affinity": {"eV": {"ωB97M-V": 0.51, "PBE0-D3(BJ)": 0.46, "r²SCAN-D4": 0.44, "B2GP-PLYP-D3(BJ)": 0.55, "CCSD(T)": 0.65}, "agreement": "They agree on its sign, and span 0.21 eV (41% of ωB97M-V's).", "of_which_eV": {"spin–orbit": 0.0}}, "adiabatic_electron_affinity": {"the_ion_is": "rearranged", "eV": {"ωB97M-V": 1.0, "PBE0-D3(BJ)": 0.88, "r²SCAN-D4": 0.9, "B2GP-PLYP-D3(BJ)": 0.99, "CCSD(T)": 1.11}, "agreement": "They agree on its sign, and span 0.23 eV (23% of ωB97M-V's).", "of_which_eV": {"zero-point": 0.03, "spin–orbit": 0.0}}, "anion's_vertical_detachment_energy": {"the_ion_is": "rearranged", "eV": {"ωB97M-V": 1.14, "PBE0-D3(BJ)": 1.05, "r²SCAN-D4": 1.06, "B2GP-PLYP-D3(BJ)": 1.11, "CCSD(T)": 1.24}, "agreement": "They agree on its sign, and span 0.19 eV (17% of ωB97M-V's).", "of_which_eV": {"spin–orbit": 0.0}}, "the_ion's_relaxation_from_the_neutral's_structure_in_ωB97M-V_eV": -0.47, "the_extra_electron's_orbital_in_the_relaxed_anion_in_ωB97M-V": {"percent_on": {"Zr 4d": 62, "Zr 5s": 34}, "rms_radius_Å": 2.0, "note": "One of the two states is a broken-symmetry singlet, which can make this orbital too local.", "without_that_electron_it_is_a": "doublet"}, "notes": ["ZrEtCl2⁻ has 1 stretched or broken Zr–H bond (3.39 Å).", "A spectrum is unlikely to show the adiabatic value, since that form is so unlike the neutral, and a barrier may lie between them.", "In the search's def2-SVP, the lowest form with the neutral's bonds is a singlet 0.1 eV higher, which may not be a minimum."]}, "breaking": {"a_threshold_is": "The least energy that an electron has to bring, for two parts at rest in their lowest forms. An ion can appear later than that, since no barrier or rate of breaking is calculated, and attachment happens only at the molecule's resonances, which aren't calculated either. A negative threshold means that the step gives out energy. To break a bond into neutrals or an ion pair, an electron usually has to excite the molecule first, which can take several eV more than the energy given. Only the breaks that are listed were calculated, and another, such as one within a ligand or the loss of H2 or HX, may need less.", "breaks": [{"parts": [{"species": "ZrCl2", "name": "zirconium dichloride", "spins": {"ZrCl2": "triplet", "ZrCl2⁺": "doublet", "ZrCl2⁻": "doublet"}, "in_ωB97M-V_eV": {"adiabatic ionisation energy": 7.2, "adiabatic electron affinity": 1.56}}, {"species": "C2H5", "name": "ethyl radical", "spins": {"C2H5": "doublet", "C2H5⁺": "singlet", "C2H5⁻": "singlet"}, "in_ωB97M-V_eV": {"adiabatic ionisation energy": 7.99, "adiabatic electron affinity": -0.24}}], "thresholds": [{"bond dissociation energy at 0 K": "ZrEtCl2 → ZrCl2 + C2H5", "eV": {"ωB97M-V": 3.0, "PBE0-D3(BJ)": 2.94, "r²SCAN-D4": 2.85, "B2GP-PLYP-D3(BJ)": 2.98, "CCSD(T)": 3.03}, "agreement": "They agree on its sign, and span 0.18 eV (6% of ωB97M-V's).", "of_which_eV": {"zero-point": -0.1, "spin–orbit": -0.01}}, {"dissociative ionisation": "e⁻ + ZrEtCl2 → ZrCl2⁺ + C2H5 + 2 e⁻", "eV": {"ωB97M-V": 10.2, "PBE0-D3(BJ)": 10.16, "r²SCAN-D4": 10.05, "B2GP-PLYP-D3(BJ)": 10.22, "CCSD(T)": 10.29}, "agreement": "They agree on its sign, and span 0.24 eV (2% of ωB97M-V's).", "of_which_eV": {"zero-point": -0.09, "spin–orbit": 0.0}, "dissociation_energy_of_ZrEtCl2⁺_into_these_in_ωB97M-V_eV": 3.42}, {"dissociative ionisation": "e⁻ + ZrEtCl2 → ZrCl2 + C2H5⁺ + 2 e⁻", "eV": {"ωB97M-V": 11.0, "PBE0-D3(BJ)": 11.1, "r²SCAN-D4": 11.13, "B2GP-PLYP-D3(BJ)": 11.07, "CCSD(T)": 11.12}, "agreement": "They agree on its sign, and span 0.13 eV (1% of ωB97M-V's).", "of_which_eV": {"zero-point": -0.07, "spin–orbit": -0.01}, "dissociation_energy_of_ZrEtCl2⁺_into_these_in_ωB97M-V_eV": 4.22}, {"dissociative attachment": "e⁻ + ZrEtCl2 → ZrCl2⁻ + C2H5", "eV": {"ωB97M-V": 1.45, "PBE0-D3(BJ)": 1.67, "r²SCAN-D4": 1.52, "B2GP-PLYP-D3(BJ)": 1.52, "CCSD(T)": 1.45}, "agreement": "They agree on its sign, and span 0.22 eV (15% of ωB97M-V's).", "of_which_eV": {"zero-point": -0.11, "spin–orbit": -0.03}, "dissociation_energy_of_ZrEtCl2⁻_into_these_in_ωB97M-V_eV": 2.45}, {"dissociative attachment": "e⁻ + ZrEtCl2 → ZrCl2 + C2H5⁻", "eV": {"ωB97M-V": 3.25, "PBE0-D3(BJ)": 3.33, "r²SCAN-D4": 3.29, "B2GP-PLYP-D3(BJ)": 3.32, "CCSD(T)": 3.26}, "agreement": "They agree on its sign, and span 0.08 eV (2% of ωB97M-V's).", "of_which_eV": {"zero-point": -0.14, "spin–orbit": -0.01}, "dissociation_energy_of_ZrEtCl2⁻_into_these_in_ωB97M-V_eV": 4.25}, {"ion pair": "e⁻ + ZrEtCl2 → ZrCl2⁻ + C2H5⁺ + e⁻", "eV": {"ωB97M-V": 9.44, "PBE0-D3(BJ)": 9.84, "r²SCAN-D4": 9.81, "B2GP-PLYP-D3(BJ)": 9.6, "CCSD(T)": 9.54}, "agreement": "They agree on its sign, and span 0.40 eV (4% of ωB97M-V's).", "of_which_eV": {"zero-point": -0.07, "spin–orbit": -0.03}}]}, {"parts": [{"species": "ZrEtCl", "name": "chloro(ethyl)zirconium", "spins": {"ZrEtCl": "triplet", "ZrEtCl⁺": "doublet", "ZrEtCl⁻": "doublet"}, "in_ωB97M-V_eV": {"adiabatic ionisation energy": 6.28, "adiabatic electron affinity": 0.88}, "notes": ["ZrEtCl has 1 further Zr–C contact at a bonding distance (2.60 Å) and 1 further Zr–H contact at a bonding distance (2.17 Å)."]}, {"species": "Cl", "name": "chlorine atom", "spins": {"Cl": "doublet", "Cl⁺": "triplet", "Cl⁻": "singlet"}, "in_ωB97M-V_eV": {"adiabatic ionisation energy": 12.99, "adiabatic electron affinity": 3.59}}], "thresholds": [{"bond dissociation energy at 0 K": "ZrEtCl2 → ZrEtCl + Cl", "eV": {"ωB97M-V": 5.4, "PBE0-D3(BJ)": 5.31, "r²SCAN-D4": 5.36, "B2GP-PLYP-D3(BJ)": 5.42, "CCSD(T)": 5.4}, "agreement": "They agree on its sign, and span 0.11 eV (2% of ωB97M-V's).", "of_which_eV": {"zero-point": -0.04, "spin–orbit": -0.04}}, {"dissociative ionisation": "e⁻ + ZrEtCl2 → ZrEtCl⁺ + Cl + 2 e⁻", "eV": {"ωB97M-V": 11.67, "PBE0-D3(BJ)": 11.66, "r²SCAN-D4": 11.73, "B2GP-PLYP-D3(BJ)": 11.71, "CCSD(T)": 11.74}, "agreement": "They agree on its sign, and span 0.08 eV (1% of ωB97M-V's).", "of_which_eV": {"zero-point": -0.03, "spin–orbit": -0.04}, "dissociation_energy_of_ZrEtCl2⁺_into_these_in_ωB97M-V_eV": 4.89}, {"dissociative ionisation": "e⁻ + ZrEtCl2 → ZrEtCl + Cl⁺ + 2 e⁻", "eV": {"ωB97M-V": 18.38, "PBE0-D3(BJ)": 18.28, "r²SCAN-D4": 18.39, "B2GP-PLYP-D3(BJ)": 18.3, "CCSD(T)": 18.3}, "agreement": "They agree on its sign, and span 0.11 eV (1% of ωB97M-V's).", "of_which_eV": {"zero-point": -0.04, "spin–orbit": -0.02}, "dissociation_energy_of_ZrEtCl2⁺_into_these_in_ωB97M-V_eV": 11.6}, {"dissociative attachment": "e⁻ + ZrEtCl2 → ZrEtCl⁻ + Cl", "eV": {"ωB97M-V": 4.52, "PBE0-D3(BJ)": 4.63, "r²SCAN-D4": 4.66, "B2GP-PLYP-D3(BJ)": 4.65, "CCSD(T)": 4.41}, "agreement": "They agree on its sign, and span 0.25 eV (6% of ωB97M-V's).", "of_which_eV": {"zero-point": -0.07, "spin–orbit": -0.06}, "dissociation_energy_of_ZrEtCl2⁻_into_these_in_ωB97M-V_eV": 5.52}, {"dissociative attachment": "e⁻ + ZrEtCl2 → ZrEtCl + Cl⁻", "eV": {"ωB97M-V": 1.81, "PBE0-D3(BJ)": 1.79, "r²SCAN-D4": 1.79, "B2GP-PLYP-D3(BJ)": 1.91, "CCSD(T)": 1.88}, "agreement": "They agree on its sign, and span 0.12 eV (7% of ωB97M-V's).", "of_which_eV": {"zero-point": -0.04, "spin–orbit": 0.0}, "dissociation_energy_of_ZrEtCl2⁻_into_these_in_ωB97M-V_eV": 2.81}, {"ion pair": "e⁻ + ZrEtCl2 → ZrEtCl⁺ + Cl⁻ + e⁻", "eV": {"ωB97M-V": 8.09, "PBE0-D3(BJ)": 8.14, "r²SCAN-D4": 8.16, "B2GP-PLYP-D3(BJ)": 8.2, "CCSD(T)": 8.21}, "agreement": "They agree on its sign, and span 0.12 eV (1% of ωB97M-V's).", "of_which_eV": {"zero-point": -0.03, "spin–orbit": 0.0}}]}], "notes": ["In ωB97M-V the lowest dissociative ionisation here is e⁻ + ZrEtCl2 → ZrCl2⁺ + C2H5 + 2 e⁻, at 10.20 eV. It's the lowest in the other methods too.", "In ωB97M-V the lowest dissociative attachment here is e⁻ + ZrEtCl2 → ZrCl2⁻ + C2H5, at 1.45 eV. It's the lowest in the other methods too."]}, "structures": [{"species": "ZrEtCl2", "spin": "doublet", "⟨S²⟩_in_ωB97M-V": 0.75, "in_ωB97X-D3(BJ)": {"parts": [{"part": "Zr", "count": 1, "Hirshfeld_charge_e": 0.53, "Hirshfeld_spin": 0.88}, {"part": "Et", "count": 1, "distances_Å": {"Zr–C": 2.186}, "Hirshfeld_charge_e": -0.08, "Hirshfeld_spin": 0.1}, {"part": "Cl", "count": 2, "distances_Å": {"Zr–Cl": 2.351}, "Hirshfeld_charge_e": -0.23, "Hirshfeld_spin": 0.01}], "angles_degrees": {"C–Zr–Cl": [113], "Cl–Zr–Cl": [125]}, "zero_point_energy_eV": 1.779, "atoms_Å": "Zr 0.000 0.000 0.000; C -1.187 -1.378 1.824; C -1.352 -1.684 0.343; H -0.715 -2.177 2.396; H -0.491 -0.492 2.038; H -2.106 -1.068 2.321; H -2.373 -1.558 -0.014; H -0.974 -2.665 0.059; Cl -1.097 1.929 -0.778; Cl 2.172 -0.660 -0.608"}}, {"species": "ZrEtCl2⁺", "spin": "singlet", "spins_relaxed": ["singlet", "triplet"], "starts_relaxed": {"by the learned potential": 26, "by DFT": 3}, "in_ωB97X-D3(BJ)": {"parts": [{"part": "Zr", "count": 1, "Hirshfeld_charge_e": 0.94}, {"part": "Et", "count": 1, "distances_Å": {"Zr–C": 2.119}, "Hirshfeld_charge_e": 0.2}, {"part": "Cl", "count": 2, "distances_Å": {"Zr–Cl": 2.276}, "Hirshfeld_charge_e": -0.07}], "angles_degrees": {"C–Zr–Cl": [109], "Cl–Zr–Cl": [119]}, "zero_point_energy_eV": 1.802, "atoms_Å": "Zr 0.000 0.000 0.000; C -1.375 -1.646 1.335; C -1.310 -1.656 -0.185; H -0.944 -2.531 1.803; H -0.762 -0.805 1.832; H -2.368 -1.445 1.735; H -2.260 -1.430 -0.667; H -0.853 -2.555 -0.599; Cl -0.981 1.833 -0.926; Cl 2.071 -0.615 -0.714"}}, {"species": "ZrEtCl2⁻", "spin": "singlet", "⟨S²⟩_in_ωB97M-V": 0.1, "spins_relaxed": ["singlet", "triplet"], "electronic_energies_of_other_low_spins_over_this_one_eV": {"triplet": {"ωB97M-V": 0.13, "PBE0-D3(BJ)": 0.0, "r²SCAN-D4": 0.02, "B2GP-PLYP-D3(BJ)": 0.16}}, "starts_relaxed": {"by the learned potential": 44, "by DFT": 6}, "in_ωB97X-D3(BJ)": {"parts": [{"part": "Zr", "count": 1, "Hirshfeld_charge_e": 0.06, "Hirshfeld_spin": 0.0}, {"part": "Et", "count": 1, "distances_Å": {"Zr–C": 2.234}, "Hirshfeld_charge_e": -0.35, "Hirshfeld_spin": 0.0}, {"part": "Cl", "count": 2, "distances_Å": {"Zr–Cl": 2.42}, "Hirshfeld_charge_e": -0.35, "Hirshfeld_spin": 0.0}], "angles_degrees": {"C–Zr–Cl": [109, 117], "Cl–Zr–Cl": [134]}, "zero_point_energy_eV": 1.751, "atoms_Å": "Zr 0.000 0.000 0.000; C -2.467 1.535 -1.399; C -1.339 1.747 -0.382; H -3.098 2.424 -1.547; H -2.065 1.256 -2.379; H -3.127 0.717 -1.089; H -1.749 2.029 0.603; H -0.679 2.571 -0.699; Cl 1.675 0.622 1.632; Cl -0.490 -2.024 -1.224"}}], "notes_on_the_results": {"doubts": ["The triplet of ZrEtCl2⁻ lies too close to its singlet to be sure of its spin.", "The singlet of ZrEtCl lies too close to its triplet to be sure of its spin.", "In the reference determinant of B2GP-PLYP-D3(BJ), ZrEtCl⁻ is a mixture of spins (⟨S²⟩ is 1.13, against 0.75 for a pure doublet), which makes B2GP-PLYP-D3(BJ) less sure."]}, "run_times": ["ωB97X-D3(BJ) relaxations of a neutral species, with its vibrations, and its single points in four functionals and with spin–orbit coupling, and its ions at that structure, its Hartree–Fock orbitals and its dipole in small fields, in PySCF (10 atoms): 960 s on 8 vCPUs (AMD EPYC).", "CCSD(T) in a quadruple-zeta basis, in PySCF, 6 runs (10 atoms): 232 to 1,621 s each on 16 vCPUs (AMD EPYC, Intel Xeon).", "search over the ions' shapes, conformers and spins, with the learned potential OrbMol-v2, 4 runs (3 to 10 atoms): 17 to 64 s each on 4 vCPUs (AMD EPYC, Intel Xeon).", "ωB97X-D3(BJ) relaxations of a cation, with its vibrations, and its single points in four functionals and with spin–orbit coupling, in PySCF (10 atoms): 475 s on 8 vCPUs (AMD EPYC).", "ωB97X-D3(BJ) relaxations of an anion, with its vibrations, and its single points in four functionals and with spin–orbit coupling, in PySCF (10 atoms): 1,236 s on 8 vCPUs (AMD EPYC).", "ωB97X-D3(BJ) relaxations of a neutral species, with its vibrations, and its single points in four functionals and with spin–orbit coupling, and its ions at that structure, its Hartree–Fock orbitals and its dipole in small fields, in PySCF, 4 runs (1 to 9 atoms): 20 to 1,387 s each on 4 vCPUs (AMD EPYC).", "CCSD(T) in a quadruple-zeta basis, in PySCF, 9 runs (3 to 9 atoms): 173 to 1,532 s each on 8 vCPUs (AMD EPYC).", "ωB97X-D3(BJ) relaxations of a cation, with its vibrations, and its single points in four functionals and with spin–orbit coupling, in PySCF, 4 runs (1 to 9 atoms): 14 to 635 s each on 4 vCPUs (AMD EPYC).", "ωB97X-D3(BJ) relaxations of an anion, with its vibrations, and its single points in four functionals and with spin–orbit coupling, in PySCF, 4 runs (1 to 9 atoms): 13 to 2,736 s each on 4 vCPUs (AMD EPYC, Intel Xeon).", "CCSD(T) in a quadruple-zeta basis, in PySCF, 6 runs (1 to 7 atoms): 6 to 39 s each on 4 vCPUs (AMD EPYC).", "search over shapes, conformers and spins, with the learned potential OrbMol-v2 (9 atoms): 43 s on 4 vCPUs (AMD EPYC).", "a repeat of two charges' ωB97M-V single points, for the orbital between them, in PySCF (10 atoms): 83 s on 8 vCPUs (AMD EPYC)."]}